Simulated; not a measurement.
{"formula": "NaBiO3", "space_group": "R-3", "property": "relaxed structure and ground state", "method": {"name": "B3LYP", "program": "dft", "in_general": "The crystal is relaxed with density functional theory in a plane-wave PAW code, using B3LYP, a hybrid functional that was fitted to molecules, with a fifth of exact exchange, with spin. DFT starts from a learned potential's guess (PET-MAD or PET-OMat) where that lies near the starting structure, and from the starting structure too where the guess goes far. A few collinear magnetic orders are tried wherever a moment survives, and the relaxation keeps the starting symmetry unless such an order lowers it. All this is at 0 K, for perfectly ordered crystals, without zero-point energy, spin–orbit coupling, a Hubbard U or long-range dispersion forces. Here r²SCAN relaxes each crystal first and searches its magnetic orders. B3LYP then relaxes it again on a coarser k-mesh, and its energy is corrected to the usual mesh by the change that r²SCAN shows between the two. In HSE06, where we tested it, that leaves an error of about 2 meV per atom in an insulator, and up to 20 in a metal. Where both functionals give a crystal no moments and a gap of over 0.15 eV, and r²SCAN shows that the coarser mesh displaces its structure, that is corrected in the same way."}, "values": {"volume_Å3_per_atom": 14.83, "density_g_per_cm3": 6.27, "formation_energy_eV_per_atom": -1.155, "band_gap_eV": 2.8, "least_direct_gap_eV": 2.9, "magnetic_order": "none"}, "structure": {"cell": {"a": 5.628, "c": 16.219}, "sites": [["Na", "6c", 0, 0, 0.1378], ["Bi", "6c", 0, 0, 0.3427], ["O", "18f", 0.0156, 0.3867, 0.9271]], "relaxed_in": "B3LYP", "starting_structure": "a measured one from the Crystallography Open Database", "before_relaxation": {"space_group": "R-3", "cell": {"a": 5.567, "c": 15.989}, "sites": [["Na", "6c", 0, 0, 0.1446], ["Bi", "6c", 0, 0, 0.3428], ["O", "18f", 0.0174, 0.3888, 0.9256]]}}, "measured": ["Measured at an unlisted temperature: a = 5.567 Å and c = 15.989 Å (Kumada et al., Materials Research Bulletin 35, 2397, 2000; COD 1526788). The relaxed volume is 3.7% larger. In the measured cell, the relaxed fractional coordinates put every atom within 0.11 Å of its measured place."], "notes_on_the_results": {"notes": ["Relaxed NaBiO₃: space group R-3, 10 atoms in the primitive cell, 14.83 Å³ per atom, 6.27 g/cm³", "Neighbours: Na has 6 O (3 at 2.38 and 3 at 2.61 Å) [NaO₆ octahedron, angles 68 to 102°]. Bi has 6 O (3 at 2.10 and 3 at 2.15 Å) [BiO₆ octahedron, angles 80 to 98°]. O has 2 Bi at 2.10 and 2.15 Å (100° apart) and 2 Na at 2.38 and 2.61 Å. The shortest Bi–Bi distance is 3.26 Å, Na–Bi 3.32 Å and Na–Na 3.38 Å.", "Formation energy: −1.155 eV per atom, from bcc Na (space group Im-3m), rhombohedral Bi (space group R-3m) and O₂ molecules.", "Magnetism: no moments.", "r²SCAN had relaxed the crystal to 14.32 Å³ per atom.", "Band gap (B3LYP): 2.80 eV, indirect, from a point near k = (0.56, −0.36, 0.33) to Γ. The least direct gap is 2.90 eV, at Γ. On this structure r²SCAN's gap is 1.62 eV, and its least direct gap is 1.76 eV. Here k is in the reciprocal axes of the conventional cell."]}, "run_times": {"this_calculation": ["r²SCAN single point, 4 runs (10 atoms): from 4 s (50 k-points) to 9 s (320 k-points) on 4 vCPUs (Intel Xeon), summing to 28 s.", "r²SCAN relaxation (10 atoms, 4×4×4 k-mesh, 5 steps): 6 s on 4 vCPUs (Intel Xeon).", "B3LYP relaxation (10 atoms, 50 k-points, 5 steps): 23 s on 16 vCPUs (AMD EPYC).", "r²SCAN single point with band energies, 2 runs (10 atoms, 4×4×4 k-mesh): 6 s (bands at 41 k-points) and 8 s (bands at 89 k-points) on 4 vCPUs (Intel Xeon).", "B3LYP single point with band energies (10 atoms, 4×4×4 k-mesh, bands at 2 k-points): 17 s on 16 vCPUs (Intel Xeon).", "Together these used 14 vCPU-minutes."]}}